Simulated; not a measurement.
{"subject": "Diffusion of one Ti adatom on Ag(111) under 1.5% of biaxial tension", "series": ["Adatoms on Ag(111) under 1.5% of biaxial tension, in which the adatom changes", "Ti adatoms on Ag(111), under strain, in which the biaxial strain changes"], "substrate": "The cell has Ag₆₄ and one adatom, in 11.70 × 11.70 Å at 60°, and is 22.6 Å high. It was cut from the fcc crystal (a = 4.077 Å in r²SCAN+rVV10), with close-packed rows along x, and its lowest 32 atoms are held. The clean slab was relaxed in each semilocal method, also from one random shake, which found nothing lower by over 0.02 eV. No other reconstruction was tried, whatever the real face does.", "method": {"r²SCAN+rVV10": "Plane-wave PAW in the DFT code, with a cutoff of 450 eV (the middle of a smooth one), 3 × 3 k-points centred on Γ, Gaussian smearing of 0.15 eV extrapolated to zero, and a dipole correction. Spin is collinear, with a free moment. Each site and saddle is converged to 0.03 eV/Å on DFT's own forces, and each saddle's DFT curvature along its path is negative or nearly zero, unless a doubt says otherwise. Forces had an SCF tolerance of 1e-6 eV an atom, which is looser than the default. Each energy had the default, and the program's search for lower electronic states.", "PBEsol": "Converged in the same way at its own lattice constant (-0.6%), with a cutoff of 420 eV. Its points began at r²SCAN+rVV10's, and it had no search of its own for other sites or paths.", "RPBE": "Converged in the same way at its own lattice constant (+3.3%), with a cutoff of 420 eV. Its points began at r²SCAN+rVV10's, and it had no search of its own for other sites or paths.", "search": "The learned potential PET-MAD-S v1.6.0 and then PET-OMat-S v1.0.0, corrected to this case's 15 r²SCAN+rVV10 points, proposed the structures. From 6 unlike places it found 2 sites and traced 1 path between sites, and 4 exchanges with one surface atom, of which DFT followed the lowest if it came within about 0.6 eV of the hops. Every energy here is DFT's, but which sites a saddle joins, and the stability of each point in other directions, rest on that corrected potential. An exchange that DFT didn't follow can still end far below the adatom's lowest site.", "left_out": "The energies have no zero-point or thermal part, and no spin–orbit coupling. The cell is neutral, and the surface has no defects but those named."}, "known_errors": ["No measurement on a strained, capped, alloyed or partly covered metal was compared. Against 87 measured barriers on flat faces, mostly of metals, r²SCAN+rVV10's median error is 26% (0.08 eV), more often too high than too low, which misses our mark of 20%. Between cases that share an adatom or a substrate and differ by over 0.1 eV, it has the right order in 169 of 186 pairs, with a mean error of 47% of the mean difference. The measurements have errors too, and those of different laboratories sometimes differ severalfold. On the 67 that all three have, the median errors are 25% in r²SCAN+rVV10, 26% in PBEsol and 19% in RPBE.", "Against 26 measured adsorption energies of metal atoms, nearly all on metals, r²SCAN+rVV10's median error is 26% (0.53 eV; always guessing the measured median gives 15%), and it binds too strongly in 21. That misses our mark of 10%.", "A harder search from other starts, begun on another potential, was made for 24 random cases of this sort. It changed none of 31 barriers by over 0.03 eV, and 2 more had a value in only one of the searches. Rearranged structures are only met by chance, and it met one over 0.1 eV below the usual search's lowest in 1 of those cases. In one its lowest site was 1.6 eV (20%) higher.", "In 15 random cases on flat metals, two more layers with a finer k-mesh and more vacuum changed barriers by a mean of 0.01 eV (2% of their mean size) and at most 0.03 eV, and adsorption energies by a mean of 0.04 eV (1% or less of their mean size) and at most 0.14 eV. In 1 case the larger cell gave no barrier. In one more the two cells' lowest sites were unlike structures, 2.8 eV apart.", "In 11 random cases on flat metals, a wider cell changed barriers by a mean of 0.01 eV (3% of their mean size) and at most 0.07 eV, and adsorption energies by a mean of 0.04 eV (1% of their mean size) and at most 0.11 eV. In one more the two cells' lowest sites were unlike structures, 1.1 eV apart."], "meanings": "An adsorption energy is from the clean slab and the free atom, and is negative where the atom binds. A barrier for hopping is the highest saddle on the lowest route that was found from the adatom's lowest site to a copy of it, less that site's energy. A structure counts as rearranged, and not as a site, if an atom of the slab has left its place, or if the adatom lies over 2 Å below where it would touch the slab from above (by covalent radii).", "energies_eV": {"barrier for hopping, in the easiest direction": {"r²SCAN+rVV10": 0.027, "PBEsol": 0.028, "RPBE": 0.016}, "adsorption energy": {"r²SCAN+rVV10": -2.56, "PBEsol": -3.065, "RPBE": -2.163}}, "agreement_between_methods": ["The barrier for hopping spans 0.012 eV among these 3 methods, or 51% of their mean size.", "The adsorption energy spans 0.902 eV among these 3 methods, or 35% of their mean size.", "They agree on the sign of each energy that more than one of them gives."], "rates_per_second": {"about": "At 25, 100, 250 and 400 °C, for crossing one copy of that saddle from the site that its barrier counts from, by transition-state theory with no tunnelling or recrossing. Every method takes r²SCAN+rVV10's prefactors, which treat the adatom alone, on a held slab, as a quantum harmonic oscillator. The prefactors haven't been checked against measurements, and an error of 0.1 eV in a barrier changes a rate 49-fold at 25 °C and 5.6-fold at 400 °C.", "hopping, in the easiest direction": {"prefactor": "1.8e12, 1.8e12, 1.8e12, 1.8e12 (from vibrations of 2.4, 2.4 and 5.0 THz at the site, and 3.4 and 4.9 THz across the saddle)", "note": "The barrier is under 3 kT from 25 °C in r²SCAN+rVV10, PBEsol and RPBE. The motion is then no longer by separate hops, and the rate is only a scale.", "r²SCAN+rVV10": "6.2e11, 7.7e11, 9.7e11, 1.1e12", "PBEsol": "6.0e11, 7.4e11, 9.5e11, 1.1e12", "RPBE": "9.5e11, 1.1e12, 1.2e12, 1.3e12", "fastest_over_slowest": "1.6, 1.5, 1.3, 1.2"}}, "routes_in_r²SCAN+rVV10": {"barrier for hopping, in the easiest direction": "Routes of this height span the whole plane. On the corrected potential one of them has 2 moves, of 1.6 and 1.7 Å, and advances by (-1.5, -2.5) Å."}, "sites_and_saddles_in_r²SCAN+rVV10": {"lowest site": {"place": "an hcp hollow (above an atom of the second layer)", "nearest_neighbours_A": "3 Ag at 2.73", "height_over_the_clean_slab's_outermost_atom_A": 2.05, "most_displaced_atom_of_the_slab": "Ag, by 0.08 Å", "adatom's_Bader_charge_e": 0.83, "adatom's_Hirshfeld_moment_muB": 2.44, "cell's_moment_muB": 2.94, "change_in_the_work_function_eV": -0.71, "atoms_around_the_adatom_A": "Ti 0.00 0.00 0.00; Ag 1.53 0.88 -2.08; Ag -1.53 0.88 -2.08; Ag 0.00 -1.77 -2.08; Ag 0.00 3.35 -2.02; Ag 2.90 -1.68 -2.02; Ag -2.91 -1.68 -2.02"}, "saddle of the hop": {"energy_over_the_lowest_site_eV": 0.027, "place": "a bridge", "nearest_neighbours_A": "1 Ag at 2.66, 1 Ag at 2.67, 1 Ag at 3.12, 1 Ag at 3.13", "height_over_the_clean_slab's_outermost_atom_A": 2.04, "most_displaced_atom_of_the_slab": "Ag, by 0.17 Å", "adatom's_Bader_charge_e": 0.83, "adatom's_Hirshfeld_moment_muB": 2.39, "cell's_moment_muB": 2.87, "change_in_the_work_function_eV": -0.75, "adatom's_rough_share_of_the_motion_along_the_path": 0.98, "atoms_around_the_adatom_A": "Ti 0.00 0.00 0.00; Ag 0.79 1.39 -2.13; Ag -0.82 -1.39 -2.13; Ag 2.10 -1.22 -1.96; Ag -2.12 1.22 -1.94; Ag 3.66 1.27 -2.02; Ag 0.72 -3.81 -2.02; Ag -0.75 3.82 -2.02; Ag -3.69 -1.27 -2.02"}, "other site 1": {"energy_over_the_lowest_site_eV": 0.007, "place": "an fcc hollow (above no atom of the second layer)", "nearest_neighbours_A": "3 Ag at 2.73", "height_over_the_clean_slab's_outermost_atom_A": 2.06, "most_displaced_atom_of_the_slab": "Ag, by 0.07 Å", "adatom's_Bader_charge_e": 0.82, "adatom's_Hirshfeld_moment_muB": 2.44, "cell's_moment_muB": 2.92, "change_in_the_work_function_eV": -0.73, "atoms_around_the_adatom_A": "Ti 0.00 0.00 0.00; Ag 0.00 1.75 -2.09; Ag -1.51 -0.88 -2.09; Ag 1.52 -0.88 -2.09; Ag -2.90 1.67 -2.02; Ag 2.91 1.67 -2.02; Ag 0.00 -3.36 -2.02"}}, "clean_surface": {"work_function_eV": {"r²SCAN+rVV10": 4.48, "PBEsol": 4.55, "RPBE": 4.19}, "top_layer's_d_band_centre_from_the_Fermi_level_eV": {"r²SCAN+rVV10": {"Ag": -4.4}}}, "free_atom": {"moment_muB": {"r²SCAN+rVV10": 4.0, "PBEsol": 4.0, "RPBE": 3.7}, "note": "Each is that method's lowest state, while the real atom has 2 unpaired electrons (by ASE's table)."}, "run_times": ["r²SCAN+rVV10 relaxation of a bulk metal in the DFT code (1 atoms): 8 s on 8 vCPUs (AMD EPYC).", "r²SCAN+rVV10 relaxation of a clean slab (64 atoms): 350 s on 16 vCPUs (AMD EPYC).", "search for sites and paths on the learned potential PET-MAD-S v1.6.0 (65 atoms): 93 s on 8 vCPUs (Intel Xeon).", "r²SCAN+rVV10 single points that steer the search in the DFT code, 5 runs (65 atoms): 19 to 22 s each on one H100.", "search for sites and paths on the learned potential PET-OMat-S v1.0.0, corrected to the DFT points so far, 3 runs (65 atoms): 92 to 226 s each on 8 vCPUs (AMD EPYC).", "r²SCAN+rVV10 points that settle a minimum, and its search for lower states, in the DFT code, 2 runs (65 atoms): 45 to 61 s each on one H100.", "r²SCAN+rVV10 points that settle a saddle, and its search for lower states, in the DFT code (65 atoms): 111 s on one H100.", "r²SCAN+rVV10 single point of a clean slab, with the search for lower states, in the DFT code (64 atoms): 531 s on 16 vCPUs (Intel Xeon 6975P-C).", "r²SCAN+rVV10 states of a free atom in the DFT code (1 atoms): 146 s on 8 vCPUs (AMD EPYC).", "r²SCAN+rVV10 single points for the adatom's vibrations in the DFT code, 2 runs (65 atoms): 49 to 62 s each on one H100.", "PBEsol relaxation of a bulk metal in the DFT code (1 atoms): 8 s on 8 vCPUs (AMD EPYC).", "PBEsol relaxation of a clean slab, 2 runs (64 atoms): 33 to 220 s each on 16 vCPUs (AMD EPYC, AMD EPYC 9755).", "PBEsol single point of a clean slab, with the search for lower states, in the DFT code (64 atoms): 341 s on 16 vCPUs (AMD EPYC 9755).", "PBEsol states of a free atom in the DFT code (1 atoms): 24 s on 8 vCPUs (AMD EPYC).", "PBEsol points that settle a saddle, and its search for lower states, in the DFT code (65 atoms): 57 s on one H100.", "PBEsol points that settle a minimum, and its search for lower states, in the DFT code, 2 runs (65 atoms): 27 to 31 s each on one H100.", "RPBE relaxation of a bulk metal in the DFT code (1 atoms): 8 s on 8 vCPUs (AMD EPYC).", "RPBE relaxation of a clean slab, 2 runs (64 atoms): 32 to 329 s each on 16 vCPUs (AMD EPYC, Intel Xeon 6975P-C).", "RPBE single point of a clean slab, with the search for lower states, in the DFT code (64 atoms): 416 s on 16 vCPUs (Intel Xeon).", "RPBE states of a free atom in the DFT code (1 atoms): 65 s on 8 vCPUs (AMD EPYC).", "RPBE points that settle a saddle, and its search for lower states, in the DFT code (65 atoms): 70 s on one H100.", "RPBE points that settle a minimum, and its search for lower states, in the DFT code, 2 runs (65 atoms): 30 to 34 s each on one H100."]}